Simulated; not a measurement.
{"material": "amorphous SiO₂/largely crystalline HfO₂ with an oxide layer of 75% Zr and 25% Lu", "family": "dipole layers between amorphous silica and largely crystalline hafnia", "design": {"dopant": "Zr", "codopant": "Lu", "share": 25}, "added_cations_1e14_per_cm2": {"Lu": 1.81, "Zr": 5.44}, "method": "Learned potentials made this structure. NEP89 quenched the two films, and PET-MAD relaxed them, and then, with every mass set to 25 u, melted the middle of the stack at 5000 K, held it at 3200 K for 4.5 ps, cooled it to 1400 K in 9 ps and then to 100 K, and relaxed it. r²SCAN at 500 eV (PAW, Γ point, dipole correction) then relaxed it for up to 12 steps, towards 0.12 eV/Å. Atoms tagged 0 stayed where the potentials put them, and those tagged 2 moved as one body. The undoped stacks' and crystalline oxides' values were calculated beforehand in the DFT code, with the same PAW files. A threshold shift is the vacuum step of a blank, which is the same stack with a layer of HfO₂, less this stack's.", "check_against_measurements": "This method missed its check: for six elements, differences between mean shifts were 0.32 V off, where 0.25 was allowed and predicting no change gives 0.44. That supports a large change's direction, and not its size. The other quantities are unchecked. No measured shift was compared for Lu. No measured shift was compared for Zr.", "limits": "There is no silicon channel, gate metal or fixed charge, and the layer was put at the interface by hand. The potentials have no explicit long-range electrostatics. PET-MAD's energies favour large dipoles more than r²SCAN's do, so it probably exaggerates differences between layers. The slab's free faces can set its gap. The melt's height is fixed by an assumed volume for each oxide, which the added thickness mostly repeats.", "note": "This is one small glass. Its step scatters from glass to glass by 0.6 to 1.2 V, depending on the layer, so only the mean of many is a prediction. A state's shares are as the DFT code divides it among the atoms, and another division would give other shares.", "zero_of_the_shifts": "The blank only adds HfO₂ to HfO₂, which should shift nothing, yet its vacuum step lies 0.26 ± 0.05 V from that of the stack with no layer, for an unknown cause. So the zero of these shifts is unsure by about that much, and those from the blank were mostly more negative than the measured ones. This layer's mean shift is negative from the blank and positive from the stack with no layer, so the calculation doesn't show which way it moves a threshold.", "threshold_shift_of_all_cells_V": {"mean": -0.093, "standard_error": 0.061, "cells": 127, "mean_from_the_stack_with_no_layer": 0.165}, "r2SCAN": {"vacuum_step_hafnia_less_silica_eV": -1.197, "slab_gap_eV": 3.833, "highest_filled_state_shares": {"Si": 0.0, "O": 0.94, "Hf": 0.05, "Zr": 0.01, "Lu": 0.0}, "lowest_empty_state_shares": {"Si": 0.0, "O": 0.4, "Hf": 0.59, "Zr": 0.01, "Lu": 0.0}, "threshold_shift_V": -0.051, "largest_force_left_eV_per_angstrom": 0.218, "dopants": {"Lu": {"effective_coordination_number": 5.01, "oxygen_bond_angstrom": 2.203, "share_of_its_oxygens_on_Si": 0.3, "share_of_its_oxygens_on_Hf": 0.4}, "Zr": {"effective_coordination_number": 5.26, "oxygen_bond_angstrom": 2.079, "share_of_its_oxygens_on_Si": 0.38, "share_of_its_oxygens_on_Hf": 0.5}}, "Si_O_Si_bridges": 42, "oxygens_on_one_Si": 12, "O_O_bonds": 0}, "structure_from_the_learned_potentials": {"cell_angstrom": [10.5, 10.5, 29.0], "elements": "Si O O O O O O Si O Si O O Si O Si Si O O O O O O O Si O Si Si Si O Si O O Si O Si O O O Si Si O O O O O O Si Si O O O O O O Si Si O O O O O Si Si O O O O Si O Si O Si Hf O O Hf O O Hf Hf Hf O O Hf O O Hf O O O O O O Hf Hf O O Hf O O O O O O O O Hf O O Hf O O Hf Hf O O Hf O O O O O O Hf O Hf O O O Hf O O O Hf Hf Hf Hf O O O O O Hf Hf O Zr O O Zr O O Lu Zr Zr O O Lu O Zr O Zr O O O O O O", "tags": "11101010101011101001100101010110001111101001011000011100110100110100000121111222111222112121221211121112111222122122121122212111121221212121222211111111111111111111111", "positions_angstrom": [[1.196, 2.447, 11.294], [2.679, 10.498, 10.565], [2.443, 8.411, 15.017], [4.388, 4.452, 6.074], [3.388, 8.023, 11.301], [7.135, 4.186, 6.007], [2.756, 2.38, 11.707], [8.097, 5.47, 6.382], [0.485, 1.277, 12.138], [2.338, 1.19, 5.818], [6.516, 1.736, 9.74], [5.652, 2.505, 7.451], [5.675, 6.278, 9.039], [9.854, 5.669, 10.156], [8.718, 6.755, 13.07], [0.326, 8.301, 8.443], [7.105, 9.464, 10.691], [5.387, 7.601, 8.051], [7.51, 8.94, 6.985], [7.723, 1.867, 12.007], [4.25, 5.848, 12.542], [2.685, 3.723, 7.786], [7.8, 0.941, 7.575], [0.384, 5.388, 11.371], [9.202, 10.196, 5.429], [7.032, 2.813, 10.871], [0.176, 9.542, 5.761], [3.92, 7.837, 15.283], [9.549, 5.746, 5.681], [3.628, 1.284, 10.842], [8.552, 7.578, 11.728], [5.148, 8.707, 5.79], [6.307, 1.23, 8.223], [0.181, 9.492, 7.375], [2.22, 8.996, 10.809], [9.207, 5.122, 15.734], [9.483, 8.486, 9.424], [4.352, 6.068, 9.929], [8.359, 5.308, 9.552], [5.132, 10.328, 6.046], [7.564, 5.638, 13.241], [1.743, 5.409, 5.846], [5.978, 4.854, 8.288], [1.905, 5.866, 11.128], [0.517, 6.892, 7.653], [1.085, 2.444, 9.655], [3.483, 6.405, 11.264], [0.481, 6.482, 6.079], [0.49, 7.967, 5.293], [2.345, 2.781, 5.36], [3.814, 0.568, 5.5], [7.116, 6.361, 9.854], [1.591, 8.443, 9.426], [10.152, 5.905, 12.753], [2.765, 4.144, 6.216], [6.256, 7.944, 6.721], [5.903, 3.652, 11.678], [5.684, 0.942, 14.239], [8.501, 5.274, 7.958], [3.647, 1.958, 9.354], [6.557, 0.323, 5.383], [7.849, 10.387, 6.314], [8.594, 8.854, 10.753], [9.28, 10.015, 11.706], [1.267, 0.123, 5.188], [8.068, 3.846, 10.185], [5.297, 0.058, 7.672], [2.272, 2.344, 8.531], [1.971, 1.234, 7.402], [5.749, 4.013, 6.897], [7.004, 6.656, 6.102], [0.154, 10.236, 12.525], [9.948, 2.185, 23.376], [8.343, 8.459, 18.102], [7.567, 9.896, 13.988], [8.492, 5.731, 19.662], [4.177, 3.698, 14.409], [3.55, 3.934, 23.803], [2.108, 7.433, 22.281], [4.698, 5.682, 23.369], [2.819, 4.64, 15.738], [7.303, 0.712, 20.055], [7.18, 7.149, 20.136], [9.946, 5.684, 23.385], [5.948, 5.683, 21.784], [5.99, 0.432, 23.75], [10.164, 2.198, 19.678], [0.213, 7.513, 16.719], [8.798, 7.436, 23.812], [4.927, 8.497, 14.197], [8.802, 0.441, 23.811], [4.343, 1.434, 19.043], [8.799, 3.933, 23.806], [4.697, 9.18, 23.375], [4.02, 10.134, 18.142], [0.698, 9.178, 21.8], [8.699, 2.159, 18.33], [4.452, 5.58, 20.229], [0.413, 3.788, 11.807], [0.741, 3.936, 23.749], [9.057, 7.574, 14.398], [4.513, 8.472, 16.726], [4.708, 6.776, 18.822], [3.226, 9.181, 21.987], [2.23, 0.045, 20.167], [7.378, 0.303, 16.532], [3.053, 3.001, 18.655], [8.477, 2.186, 21.987], [0.742, 0.434, 23.749], [7.363, 7.435, 22.278], [2.479, 4.333, 20.204], [3.55, 7.432, 23.802], [9.949, 9.184, 23.386], [1.125, 5.688, 19.35], [8.476, 9.187, 22.0], [3.222, 5.683, 21.986], [6.356, 7.706, 18.131], [0.704, 2.183, 21.794], [1.312, 4.257, 14.688], [9.972, 0.068, 19.552], [0.696, 5.687, 21.798], [3.228, 2.182, 21.993], [5.991, 3.939, 23.75], [6.299, 2.366, 19.43], [3.55, 0.431, 23.806], [8.238, 10.391, 18.369], [5.902, 9.575, 18.583], [10.083, 6.954, 19.439], [6.22, 2.679, 17.458], [7.364, 0.436, 22.283], [2.122, 7.346, 20.125], [8.475, 5.686, 21.996], [5.99, 7.429, 23.745], [0.987, 9.207, 19.647], [7.361, 3.936, 22.278], [5.937, 9.705, 15.423], [4.697, 2.183, 23.382], [4.512, 0.468, 16.452], [5.951, 2.189, 21.799], [7.396, 3.969, 20.178], [0.74, 7.435, 23.759], [5.951, 9.179, 21.792], [2.112, 3.932, 22.277], [2.113, 0.432, 22.279], [9.896, 10.338, 16.756], [0.956, 9.133, 16.073], [9.111, 2.412, 15.139], [6.641, 3.704, 15.016], [5.192, 2.36, 15.594], [2.024, 9.449, 17.81], [3.491, 2.991, 16.735], [9.93, 4.058, 14.073], [5.69, 4.692, 13.344], [8.801, 7.007, 16.322], [7.718, 5.738, 17.816], [0.073, 10.164, 14.157], [8.024, 3.616, 16.704], [10.109, 4.291, 19.607], [6.684, 0.203, 12.299], [4.914, 0.784, 11.607], [8.881, 0.48, 15.156], [1.137, 9.072, 12.013], [4.835, 3.89, 19.455], [6.906, 7.86, 16.154], [2.126, 4.979, 17.738], [1.267, 2.191, 18.654], [3.948, 6.239, 15.4]]}, "structure_after_r2SCAN": {"cell_angstrom": [10.5, 10.5, 29.0], "elements": "Si O O O O O O Si O Si O O Si O Si Si O O O O O O O Si O Si Si Si O Si O O Si O Si O O O Si Si O O O O O O Si Si O O O O O O Si Si O O O O O Si Si O O O O Si O Si O Si Hf O O Hf O O Hf Hf Hf O O Hf O O Hf O O O O O O Hf Hf O O Hf O O O O O O O O Hf O O Hf O O Hf Hf O O Hf O O O O O O Hf O Hf O O O Hf O O O Hf Hf Hf Hf O O O O O Hf Hf O Zr O O Zr O O Lu Zr Zr O O Lu O Zr O Zr O O O O O O", "tags": "11101010101011101001100101010110001111101001011000011100110100110100000121111222111222112121221211121112111222122122121122212111121221212121222211111111111111111111111", "positions_angstrom": [[1.138, 2.38, 11.258], [2.691, 10.451, 10.588], [2.102, 7.411, 14.754], [4.388, 4.452, 6.074], [3.322, 7.935, 11.265], [7.135, 4.186, 6.007], [2.697, 2.326, 11.68], [8.097, 5.47, 6.382], [0.438, 1.202, 12.105], [2.338, 1.19, 5.818], [6.575, 1.705, 9.746], [5.652, 2.505, 7.451], [5.663, 6.277, 9.028], [9.808, 5.689, 10.161], [8.822, 6.644, 13.118], [0.326, 8.301, 8.443], [7.063, 9.299, 10.57], [5.387, 7.601, 8.051], [7.51, 8.94, 6.985], [7.752, 1.929, 12.006], [4.115, 5.694, 12.439], [2.685, 3.723, 7.786], [7.8, 0.941, 7.575], [0.348, 5.301, 11.331], [9.202, 10.196, 5.429], [7.024, 2.845, 10.863], [0.176, 9.542, 5.761], [3.703, 7.239, 14.901], [9.549, 5.746, 5.681], [3.604, 1.264, 10.813], [8.589, 7.566, 11.845], [5.148, 8.707, 5.79], [6.307, 1.23, 8.223], [0.181, 9.492, 7.375], [2.209, 8.951, 10.757], [8.992, 4.717, 15.728], [9.494, 8.39, 9.432], [4.313, 6.038, 9.857], [8.337, 5.316, 9.543], [5.132, 10.328, 6.046], [7.684, 5.505, 13.341], [1.743, 5.409, 5.846], [5.978, 4.854, 8.288], [1.853, 5.759, 11.007], [0.517, 6.892, 7.653], [1.065, 2.378, 9.619], [3.408, 6.32, 11.169], [0.481, 6.482, 6.079], [0.49, 7.967, 5.293], [2.345, 2.781, 5.36], [3.814, 0.568, 5.5], [7.103, 6.377, 9.853], [1.637, 8.456, 9.34], [10.206, 5.804, 12.749], [2.765, 4.144, 6.216], [6.256, 7.944, 6.721], [5.898, 3.697, 11.638], [5.604, 0.585, 13.9], [8.501, 5.274, 7.958], [3.641, 1.948, 9.34], [6.557, 0.323, 5.383], [7.849, 10.387, 6.314], [8.558, 8.734, 10.725], [9.178, 10.019, 11.578], [1.267, 0.123, 5.188], [8.059, 3.85, 10.155], [5.297, 0.058, 7.672], [2.272, 2.344, 8.531], [1.971, 1.234, 7.402], [5.749, 4.013, 6.897], [7.004, 6.656, 6.102], [0.066, 10.16, 12.41], [9.139, 1.691, 22.916], [7.793, 7.944, 17.812], [7.465, 9.556, 13.714], [7.82, 5.202, 19.35], [4.017, 3.292, 13.986], [2.741, 3.44, 23.343], [1.299, 6.939, 21.821], [3.89, 5.188, 22.909], [2.573, 4.194, 15.239], [6.547, 0.276, 19.667], [6.488, 6.656, 19.7], [9.137, 5.19, 22.925], [5.139, 5.189, 21.324], [5.181, -0.062, 23.291], [9.713, 1.663, 19.159], [0.004, 6.815, 16.891], [7.99, 6.942, 23.352], [4.55, 8.09, 13.826], [7.993, -0.053, 23.351], [3.666, 0.95, 18.509], [7.99, 3.439, 23.347], [3.888, 8.686, 22.915], [3.598, 9.657, 17.548], [-0.111, 8.684, 21.34], [8.268, 1.454, 17.867], [3.548, 5.169, 19.73], [0.283, 3.695, 11.669], [-0.068, 3.442, 23.29], [9.277, 7.387, 14.518], [4.188, 7.954, 16.32], [4.099, 6.336, 18.383], [2.417, 8.687, 21.527], [1.392, -0.328, 19.747], [7.02, -0.218, 16.223], [2.412, 2.6, 18.077], [7.668, 1.692, 21.528], [-0.067, -0.059, 23.29], [6.554, 6.941, 21.818], [1.63, 3.902, 19.632], [2.741, 6.939, 23.342], [9.14, 8.69, 22.927], [0.409, 5.316, 18.558], [7.668, 8.693, 21.54], [2.413, 5.189, 21.526], [5.793, 7.156, 17.692], [-0.104, 1.69, 21.334], [0.97, 3.83, 14.335], [9.311, -0.429, 19.23], [-0.113, 5.194, 21.338], [2.42, 1.688, 21.533], [5.182, 3.446, 23.29], [5.483, 1.89, 19.086], [2.742, -0.063, 23.346], [7.557, 9.886, 18.141], [5.425, 9.074, 18.174], [9.345, 6.413, 19.127], [5.783, 2.212, 17.143], [6.555, -0.058, 21.823], [1.434, 6.805, 19.61], [7.666, 5.192, 21.537], [5.181, 6.935, 23.286], [0.352, 8.749, 19.097], [6.552, 3.442, 21.818], [5.723, 9.252, 14.946], [3.888, 1.689, 22.922], [4.22, -0.022, 15.905], [5.142, 1.695, 21.339], [6.716, 3.432, 19.726], [-0.069, 6.941, 23.299], [5.142, 8.685, 21.333], [1.303, 3.438, 21.817], [1.304, -0.062, 21.819], [9.586, 9.495, 16.517], [0.56, 8.299, 15.668], [8.861, 2.006, 15.037], [6.42, 3.388, 14.838], [4.929, 1.941, 15.23], [1.651, 8.948, 17.336], [3.099, 2.491, 16.198], [9.474, 3.734, 13.9], [5.53, 4.602, 13.38], [8.428, 6.581, 16.284], [7.077, 5.314, 17.456], [-0.053, 9.914, 14.012], [7.714, 3.184, 16.598], [9.417, 3.787, 18.798], [6.74, 0.175, 12.077], [4.953, 0.797, 11.466], [8.701, 0.051, 15.077], [1.031, 8.997, 11.868], [4.083, 3.446, 19.087], [6.612, 7.389, 15.699], [1.822, 4.502, 17.175], [0.701, 1.678, 17.98], [4.082, 5.662, 15.049]]}, "run_times": ["melt and quench of 2 cells with the learned potential PET-MAD, 64 runs (167 atoms): 2,313 to 8,141 s each on 4 vCPUs (AMD EPYC, Intel Xeon).", "r²SCAN relaxation, 128 runs (167 atoms): 123 to 738 s each on 16 vCPUs (AMD EPYC, Intel Xeon).", "HSE06 single point, 4 runs (167 atoms): 659 to 696 s each on 16 vCPUs (AMD EPYC)."]}